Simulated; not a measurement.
{"formula": "Ca2TeF2", "space_group": "I4/mmm", "property": "band gap", "method": {"name": "HSE06, without phonons or spin–orbit coupling, but for the values that name the coupling", "program": "dft", "known_error": "In our tests on 150 semiconductors to which it gave 1 to 4 eV, HSE06 missed the measured gap by 0.3 eV on average, and was up to about 1 eV too narrow in ionic ones."}, "notes": ["The change that spin–orbit coupling makes to the gap is from HSE06 made self-consistent with it.", "Coordinates of k are in the reciprocal axes of the conventional cell."], "values": {"band_gap_eV": 2.26, "gap_type": "indirect", "valence_top_at": "zone-boundary point k = (0.5, 0, 0.5)", "conduction_bottom_at": "zone-boundary point k = (0.5, 0.5, 0)", "least_direct_gap_eV": 3.34, "least_direct_gap_at": "zone-boundary point k = (0, 0, 1)", "band_gap_with_spin_orbit_eV": 2.24, "least_direct_gap_with_spin_orbit_eV": 3.07}, "structure": {"cell": {"a": 3.957, "c": 12.455}, "sites": [["Ca", "4e", 0, 0, 0.351], ["Te", "2a", 0, 0, 0], ["F", "4d", 0, 0.5, 0.25]], "relaxed_in": "r²SCAN", "starting_structure": "a calculated one from the Alexandria database"}, "ground_state": {"method": "r²SCAN", "program": "dft", "energy_above_hull_meV_per_atom": 42, "band_gap_eV": 2.03, "band_gap_with_spin_orbit_eV": 2.01, "magnetic_order": "none"}, "run_times": {"this_property": ["HSE06 single point with band energies, 2 runs (5 atoms): 7 s (75 k-points, bands at 3 k-points) and 10 s (147 k-points, bands at 4 k-points) on 16 vCPUs (AMD EPYC).", "HSE06+SOC single point with band energies (5 atoms, 75 k-points, bands at 3 k-points): 37 s on 16 vCPUs (AMD EPYC).", "Together these used 14 vCPU-minutes."]}}